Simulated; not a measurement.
{"material": "amorphous SiO₂/largely crystalline HfO₂ with an oxide layer of 75% Tl and 25% Lu", "family": "dipole layers between amorphous silica and largely crystalline hafnia", "design": {"dopant": "Tl", "codopant": "Lu", "share": 25}, "added_cations_1e14_per_cm2": {"Lu": 1.81, "Tl": 5.44}, "method": "Learned potentials made this structure. NEP89 quenched the two films, and PET-MAD relaxed them, and then, with every mass set to 25 u, melted the middle of the stack at 5000 K, held it at 3200 K for 4.5 ps, cooled it to 1400 K in 9 ps and then to 100 K, and relaxed it. r²SCAN at 500 eV (PAW, Γ point, dipole correction) then relaxed it for up to 12 steps, towards 0.12 eV/Å. Atoms tagged 0 stayed where the potentials put them, and those tagged 2 moved as one body. The undoped stacks' and crystalline oxides' values were calculated beforehand in the DFT code, with the same PAW files. A threshold shift is the vacuum step of a blank, which is the same stack with a layer of HfO₂, less this stack's.", "check_against_measurements": "This method missed its check: for six elements, differences between mean shifts were 0.32 V off, where 0.25 was allowed and predicting no change gives 0.44. That supports a large change's direction, and not its size. The other quantities are unchecked. No measured shift was compared for Lu. No measured shift was compared for Tl.", "limits": "There is no silicon channel, gate metal or fixed charge, and the layer was put at the interface by hand. The potentials have no explicit long-range electrostatics. PET-MAD's energies favour large dipoles more than r²SCAN's do, so it probably exaggerates differences between layers. The slab's free faces can set its gap. The melt's height is fixed by an assumed volume for each oxide, which the added thickness mostly repeats.", "note": "This is one small glass. Its step scatters from glass to glass by 0.6 to 1.2 V, depending on the layer, so only the mean of many is a prediction. A state's shares are as the DFT code divides it among the atoms, and another division would give other shares.", "zero_of_the_shifts": "The blank only adds HfO₂ to HfO₂, which should shift nothing, yet its vacuum step lies 0.26 ± 0.05 V from that of the stack with no layer, for an unknown cause. So the zero of these shifts is unsure by about that much, and those from the blank were mostly more negative than the measured ones.", "threshold_shift_of_all_cells_V": {"mean": -0.872, "standard_error": 0.071, "cells": 125, "mean_from_the_stack_with_no_layer": -0.607}, "r2SCAN": {"vacuum_step_hafnia_less_silica_eV": -1.385, "slab_gap_eV": 3.162, "highest_filled_state_shares": {"O": 0.65, "Si": 0.01, "Hf": 0.03, "Lu": 0.0, "Tl": 0.3}, "lowest_empty_state_shares": {"O": 0.3, "Si": 0.01, "Hf": 0.03, "Lu": 0.04, "Tl": 0.61}, "threshold_shift_V": -0.473, "largest_force_left_eV_per_angstrom": 0.106, "dopants": {"Lu": {"effective_coordination_number": 5.01, "oxygen_bond_angstrom": 2.188, "share_of_its_oxygens_on_Si": 0.7, "share_of_its_oxygens_on_Hf": 0.3}, "Tl": {"effective_coordination_number": 3.38, "oxygen_bond_angstrom": 2.625, "share_of_its_oxygens_on_Si": 0.67, "share_of_its_oxygens_on_Hf": 0.39}}, "Si_O_Si_bridges": 43, "oxygens_on_one_Si": 10, "O_O_bonds": 0}, "structure_from_the_learned_potentials": {"cell_angstrom": [10.5, 10.5, 29.0], "elements": "O O Si O Si O O O O O Si Si O O O O O O O Si O O Si O O O O O Si O O O O Si O Si O Si O O Si O O O Si O O O Si O Si Si Si Si Si O O O O O O O O O Si Si Si Si O Si O Si Hf O O O Hf Hf O O O O O O Hf Hf O O O O O O O O O O O O O O O Hf Hf O O Hf Hf O O Hf Hf O O O Hf O O Hf Hf Hf O Hf O O O O O Hf O O Hf Hf O Hf O O O O Hf Hf O O Hf Hf O Lu O Lu Tl Tl Tl O O Tl Tl O O Tl", "tags": "00010011011110000011101100110101000001010110010010111111110011111000000011221221212122212111122122222211211112222122112211212112221121111212111211111111111111", "positions_angstrom": [[3.497, 2.172, 6.194], [4.709, 10.22, 8.521], [0.591, 2.062, 8.556], [7.359, 2.528, 9.237], [2.102, 1.363, 6.204], [1.678, 7.81, 5.096], [0.978, 2.149, 10.082], [3.098, 3.231, 11.298], [9.574, 1.588, 8.212], [8.999, 1.031, 10.522], [6.031, 3.41, 9.133], [10.264, 5.103, 11.585], [5.497, 3.834, 10.588], [1.025, 2.388, 5.539], [9.637, 4.157, 6.287], [4.038, 8.484, 5.748], [7.383, 0.137, 8.163], [5.687, 0.768, 6.354], [4.46, 8.528, 10.444], [4.182, 4.516, 11.306], [10.261, 5.747, 10.069], [10.448, 8.305, 8.829], [4.413, 10.151, 10.132], [9.192, 6.14, 12.374], [1.365, 6.654, 7.477], [8.922, 6.267, 7.908], [8.374, 7.527, 10.286], [2.226, 7.699, 9.765], [2.509, 8.99, 5.854], [6.812, 7.046, 12.512], [2.26, 10.498, 5.329], [3.067, 0.543, 10.56], [4.19, 7.248, 8.125], [8.236, 1.189, 9.031], [9.948, 6.637, 5.562], [6.011, 10.142, 7.496], [7.526, 5.428, 5.868], [3.779, 7.261, 9.692], [5.747, 3.474, 6.269], [5.139, 6.236, 15.696], [4.978, 2.168, 6.809], [1.163, 5.178, 12.303], [9.676, 3.502, 11.648], [4.911, 2.234, 8.452], [9.001, 5.64, 6.416], [6.289, 8.424, 15.249], [5.216, 6.1, 6.229], [1.629, 1.094, 7.753], [9.934, 1.853, 11.675], [0.963, 3.523, 7.916], [6.282, 7.21, 16.298], [9.51, 6.964, 9.253], [5.271, 0.12, 12.756], [2.244, 1.852, 11.118], [8.241, 7.44, 11.92], [3.899, 5.792, 10.311], [4.37, 5.154, 12.771], [1.07, 1.576, 12.27], [6.573, 4.87, 8.322], [2.074, 9.091, 7.407], [8.686, 10.068, 14.969], [5.56, 0.226, 11.124], [9.208, 1.121, 12.963], [4.415, 1.351, 13.321], [8.402, 10.266, 13.405], [6.244, 4.941, 6.715], [4.938, 7.596, 6.757], [1.471, 7.997, 8.402], [6.199, 8.6, 7.029], [1.042, 6.544, 5.878], [1.518, 5.007, 5.594], [0.704, 3.779, 6.314], [9.826, 8.864, 19.771], [4.734, 0.872, 16.311], [6.336, 6.426, 22.088], [9.836, 3.902, 21.898], [6.365, 3.843, 19.842], [8.086, 5.31, 22.38], [8.081, 9.189, 23.834], [8.061, 10.237, 20.241], [6.336, 3.901, 21.897], [8.179, 5.052, 20.223], [2.835, 6.425, 22.09], [9.763, 10.144, 18.239], [4.585, 5.311, 22.38], [1.084, 0.063, 22.366], [8.089, 6.75, 23.9], [9.903, 2.221, 18.269], [9.835, 1.182, 22.08], [0.9, 0.876, 16.409], [7.951, 7.758, 19.662], [4.881, 2.545, 19.441], [2.794, 2.186, 18.165], [4.583, 9.19, 23.838], [4.585, 6.75, 23.904], [1.089, 7.711, 20.128], [6.332, 9.153, 21.885], [4.584, 3.936, 23.85], [9.836, 6.428, 22.078], [4.583, 1.494, 23.895], [9.836, 9.156, 21.883], [6.336, 7.9, 23.471], [4.476, 6.275, 18.573], [4.566, 10.272, 20.153], [2.835, 9.151, 21.884], [8.296, 6.191, 18.402], [9.891, 3.595, 19.776], [1.138, 2.519, 20.004], [7.683, 1.598, 16.695], [1.084, 5.31, 22.379], [9.836, 7.898, 23.466], [1.086, 3.937, 23.851], [1.085, 1.494, 23.897], [2.817, 4.963, 18.275], [2.835, 7.899, 23.471], [2.834, 1.177, 22.079], [9.989, 7.438, 18.217], [4.382, 0.889, 18.249], [9.835, 2.644, 23.478], [6.335, 2.643, 23.477], [2.793, 10.13, 18.216], [1.095, 1.008, 18.361], [8.084, 3.936, 23.853], [9.939, 4.948, 18.243], [2.833, 3.901, 21.895], [4.612, 7.707, 20.004], [4.541, 5.013, 20.247], [4.583, 0.061, 22.365], [1.08, 6.749, 23.901], [6.335, 1.178, 22.082], [8.243, 1.012, 18.478], [2.879, 3.548, 19.706], [8.085, 1.494, 23.899], [2.807, 8.871, 19.783], [1.059, 10.236, 20.169], [6.332, 5.172, 18.351], [2.774, 7.439, 18.232], [1.084, 9.189, 23.837], [1.13, 6.278, 18.702], [8.085, 0.064, 22.365], [6.787, 0.197, 13.468], [6.388, 10.368, 18.206], [6.282, 8.975, 19.718], [2.835, 2.643, 23.475], [4.609, 9.195, 13.146], [5.108, 7.215, 13.613], [1.093, 5.011, 20.258], [6.616, 10.483, 15.814], [5.029, 3.049, 14.989], [2.148, 4.185, 14.019], [7.805, 4.845, 14.26], [7.925, 2.558, 19.759], [8.685, 8.922, 12.513], [0.084, 8.901, 15.886], [2.65, 0.091, 14.694], [7.766, 6.536, 16.468], [5.853, 7.725, 17.818], [9.848, 2.402, 15.569]]}, "structure_after_r2SCAN": {"cell_angstrom": [10.5, 10.5, 29.0], "elements": "O O Si O Si O O O O O Si Si O O O O O O O Si O O Si O O O O O Si O O O O Si O Si O Si O O Si O O O Si O O O Si O Si Si Si Si Si O O O O O O O O O Si Si Si Si O Si O Si Hf O O O Hf Hf O O O O O O Hf Hf O O O O O O O O O O O O O O O Hf Hf O O Hf Hf O O Hf Hf O O O Hf O O Hf Hf Hf O Hf O O O O O Hf O O Hf Hf O Hf O O O O Hf Hf O O Hf Hf O Lu O Lu Tl Tl Tl O O Tl Tl O O Tl", "tags": "00010011011110000011101100110101000001010110010010111111110011111000000011221221212122212111122122222211211112222122112211212112221121111212111211111111111111", "positions_angstrom": [[3.497, 2.172, 6.194], [4.709, 10.22, 8.521], [0.591, 2.062, 8.556], [7.371, 2.534, 9.234], [2.102, 1.363, 6.204], [1.678, 7.81, 5.096], [0.965, 2.082, 10.087], [3.111, 3.141, 11.222], [9.574, 1.588, 8.212], [8.994, 0.989, 10.507], [6.037, 3.405, 9.117], [10.32, 5.03, 11.541], [5.509, 3.816, 10.576], [1.025, 2.388, 5.539], [9.637, 4.157, 6.287], [4.038, 8.484, 5.748], [7.383, 0.137, 8.163], [5.687, 0.768, 6.354], [4.464, 8.469, 10.444], [4.155, 4.446, 11.255], [10.306, 5.701, 10.034], [10.448, 8.305, 8.829], [4.428, 10.089, 10.132], [9.227, 6.016, 12.34], [1.365, 6.654, 7.477], [8.922, 6.267, 7.908], [8.377, 7.429, 10.262], [2.224, 7.683, 9.761], [2.509, 8.99, 5.854], [6.826, 6.829, 12.423], [2.26, 10.498, 5.329], [3.069, 0.458, 10.549], [4.19, 7.248, 8.125], [8.236, 1.189, 9.031], [9.948, 6.637, 5.562], [6.011, 10.142, 7.496], [7.526, 5.428, 5.868], [3.768, 7.217, 9.684], [5.747, 3.474, 6.269], [5.166, 5.686, 15.488], [4.978, 2.168, 6.809], [1.225, 5.086, 12.242], [9.704, 3.423, 11.648], [4.911, 2.234, 8.452], [9.001, 5.64, 6.416], [6.484, 7.818, 15.294], [5.216, 6.1, 6.229], [1.629, 1.094, 7.753], [9.971, 1.766, 11.65], [0.963, 3.523, 7.916], [6.349, 6.501, 16.225], [9.54, 6.932, 9.244], [5.327, -0.018, 12.777], [2.255, 1.768, 11.097], [8.253, 7.291, 11.884], [3.863, 5.732, 10.274], [4.328, 5.037, 12.732], [1.098, 1.488, 12.253], [6.573, 4.87, 8.322], [2.074, 9.091, 7.407], [8.761, 9.825, 14.895], [5.577, 0.122, 11.142], [9.256, 0.974, 12.917], [4.438, 1.186, 13.329], [8.462, 10.114, 13.354], [6.244, 4.941, 6.715], [4.938, 7.596, 6.757], [1.471, 7.997, 8.402], [6.199, 8.6, 7.029], [1.042, 6.544, 5.878], [1.518, 5.007, 5.594], [0.704, 3.779, 6.314], [9.834, 7.943, 19.651], [4.694, 0.131, 16.226], [6.349, 5.472, 21.988], [9.849, 2.949, 21.798], [6.388, 2.932, 19.734], [8.099, 4.357, 22.28], [8.095, 8.236, 23.734], [8.062, 9.305, 20.146], [6.349, 2.948, 21.796], [8.186, 4.145, 20.109], [2.849, 5.471, 21.99], [9.752, 9.247, 18.133], [4.598, 4.358, 22.28], [1.097, -0.891, 22.266], [8.102, 5.797, 23.8], [9.905, 1.312, 18.227], [9.848, 0.228, 21.98], [0.898, 0.076, 16.352], [7.969, 6.842, 19.549], [4.904, 1.635, 19.353], [2.805, 1.293, 18.09], [4.596, 8.237, 23.738], [4.599, 5.796, 23.803], [1.104, 6.786, 20.025], [6.346, 8.2, 21.784], [4.597, 2.983, 23.749], [9.849, 5.474, 21.978], [4.597, 0.541, 23.795], [9.849, 8.203, 21.782], [6.35, 6.946, 23.37], [4.505, 5.385, 18.503], [4.58, 9.348, 20.054], [2.849, 8.198, 21.784], [8.317, 5.293, 18.281], [9.906, 2.697, 19.691], [1.157, 1.606, 19.921], [7.557, 0.972, 16.813], [1.098, 4.357, 22.279], [9.849, 6.945, 23.365], [1.099, 2.983, 23.751], [1.098, 0.54, 23.797], [2.859, 4.061, 18.177], [2.849, 6.946, 23.371], [2.848, 0.224, 21.978], [10.014, 6.532, 18.106], [4.39, -0.001, 18.165], [9.849, 1.69, 23.378], [6.348, 1.69, 23.376], [2.806, 9.233, 18.122], [1.112, 0.112, 18.301], [8.097, 2.983, 23.752], [9.953, 4.037, 18.141], [2.847, 2.947, 21.795], [4.625, 6.79, 19.934], [4.569, 4.093, 20.152], [4.597, -0.892, 22.264], [1.094, 5.796, 23.8], [6.348, 0.224, 21.982], [8.235, 0.14, 18.446], [2.896, 2.646, 19.613], [8.098, 0.541, 23.798], [2.822, 7.955, 19.677], [1.064, 9.305, 20.072], [6.336, 4.273, 18.232], [2.8, 6.538, 18.134], [1.097, 8.236, 23.737], [1.15, 5.374, 18.597], [8.098, -0.889, 22.265], [6.856, 0.056, 13.454], [6.395, 9.488, 18.093], [6.297, 8.072, 19.605], [2.848, 1.69, 23.374], [4.782, 9.024, 13.238], [5.16, 6.958, 13.595], [1.118, 4.091, 20.15], [6.626, 9.918, 15.722], [4.936, 2.569, 15.32], [2.189, 4.033, 13.97], [7.677, 4.324, 13.767], [7.951, 1.642, 19.762], [8.694, 8.771, 12.459], [0.011, 8.293, 15.715], [2.562, -0.334, 14.46], [7.77, 5.713, 16.37], [5.875, 6.862, 17.768], [9.849, 1.815, 15.669]]}, "run_times": ["melt and quench of 2 cells with the learned potential PET-MAD, 64 runs (158 atoms): 1,978 to 5,809 s each on 4 vCPUs (AMD EPYC, Intel Xeon).", "r²SCAN relaxation, 126 runs (158 atoms): 113 to 1,008 s each on 16 vCPUs (AMD EPYC, Intel Xeon).", "HSE06 single point, 3 runs (158 atoms): 393 to 486 s each on 16 vCPUs (AMD EPYC)."]}